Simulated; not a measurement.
{"formula": "Mn5Si2O10", "space_group": "P2_1/c", "property": "altermagnetism and spin splitting", "method": {"name": "r²SCAN+U (U = 1.7 eV on Mn)", "program": "dft", "known_error": "Its classing of a given order agreed with a second analysis for all 137 antiferromagnets in our tests, and r²SCAN overstated the largest splitting by 40% in the one metal that we set against photoemission (Yang et al., arXiv:2405.12575)."}, "notes": ["These values belong to the calculated collinear order, which may well not be the real one, and another order would have others.", "The remaining notes are on the crystal's structure and ground state.", "In our tests on oxides, the gap in r²SCAN with a U missed measured ones by 0.5 eV on average, and was about as often too wide as too narrow.", "r²SCAN+U can choose the wrong magnetic order, or give one to a crystal that really has none."], "caution": "The crystal's structure or ground state is in some doubt; see the notes after the results.", "structure": {"cell": {"a": 7.916, "b": 4.814, "c": 10.533, "beta": 107.04}, "sites": [["Mn", "2a", 0, 0, 0], ["Mn", "4e", 0.208, 0.0287, 0.3317], ["Mn", "4e", 0.4266, 0.0175, 0.104], ["Si", "4e", 0.2114, 0.5784, 0.141], ["O", "4e", 0.0421, 0.7112, 0.1779], ["O", "4e", 0.1967, 0.7077, 0.9946], ["O", "4e", 0.2253, 0.2402, 0.1423], ["O", "4e", 0.3842, 0.7391, 0.2401], ["O", "4e", 0.4032, 0.1973, 0.9415]], "relaxed_in": "r²SCAN+U (U = 1.7 eV on Mn)", "starting_structure": "a calculated one from the Materials Project"}, "values": {"is_altermagnet": true, "largest_spin_moment_within_a_sphere_μB": 4.19, "wave_type": "d", "mean_splitting_in_the_top_1_eV_of_filled_states_eV": 0.02, "mean_splitting_in_the_bottom_1_eV_of_empty_states_eV": 0.006, "largest_splitting_in_those_filled_states_eV": 0.121, "is_clearly_below_other_sorts_of_order": false, "best_other_order_less_best_altermagnet_meV_per_magnetic_atom": null}, "ground_state": {"method": "r²SCAN+U", "program": "dft", "energy_above_hull_meV_per_atom": 32, "magnetic_order": "antiferromagnetic"}, "notes_on_the_results": {"notes": ["In the calculated order, spins are opposed in all of the Mn3–Mn3 pairs at 2.77 Å and in half of the Mn1–Mn3 pairs at 3.23 Å. An element's sites are numbered as they come in the structure. The real crystal's pattern can be another.", "It is an altermagnet, of d-wave type. No translation or inversion takes one spin's atoms to the other's, but a twofold screw rotation does. So the two spins' bands are split, with a sign that changes across two surfaces through Γ. Of the orders that were searched, the best that isn't an altermagnet came out no higher than it. An order that alternates from cell to cell is no altermagnet. For each of the 7 distinct ways to double the cell, the one that is most like this order was also run, with no atom moved from this order's own relaxed structure. The lowest of those, which alternates across the (100) planes, lies 1.5 meV per Mn higher.", "The splittings leave out spin–orbit coupling, and are between each band and the same band of the other spin at its k-point. A mean splitting is over a mesh of 251 k-points that is skewed to keep off the planes where symmetry allows no splitting. The largest splitting found in the top 1 eV of the filled states is 0.12 eV, between −0.35 and −0.23 eV from the valence top, at a point near k = (0.01, 0.21, 0.23). Bands are paired in order of energy, which understates a splitting where they cross. Here k is in the reciprocal axes of the conventional cell.", "The remaining notes are on the crystal's structure and ground state.", "In its magnetic order, a distortion shifts atoms by up to 0.01 Å, which is averaged out in the structure that is given."]}, "run_times": {"this_property": ["r²SCAN+U single point with band energies (34 atoms, 96 k-points, bands at 125 k-points, spin-polarised): 2.2 min on 16 vCPUs (AMD EPYC).", "r²SCAN+U single point, 8 runs (spin-polarised): from 47 s (34 atoms, 64 k-points) to 1.8 min (68 atoms, 32 k-points) on 16 vCPUs (AMD EPYC), summing to 11 min.", "Together these used 3.5 vCPU-hours."]}}